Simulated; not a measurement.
{"formula": "AgIn2", "space_group": "I4/mcm", "property": "surface energy and work function", "of": {"face": "(1 0 0)", "termination": "In, with Ag at 1.07 Å beneath it as cut"}, "method": {"name": "r²SCAN on a slab", "program": "dft", "known_error": "In our r²SCAN tests, work functions were 0.2 eV too low on average and up to 0.7 (37 faces of 16 crystals), and five elements' mean surface energies within 21% of measurement; compounds' are untested."}, "notes": ["The surface stress is rough: in our test on one face of a metal, it went from 0.8 to 1.9 N/m with the mesh and the thickness.", "The cut breaks 20.5 Ag–In (2.97 Å) and 10.3 In–In (3.38 Å) bonds per nm², for the two new faces together.", "The slab is bare and stoichiometric. A learned potential (PET-OMat) chose its cut and starting positions, from which r²SCAN relaxed it. A reconstruction may have been missed, and no other thickness was tried.", "The remaining notes are on the crystal's structure and ground state.", "A real form can lie above another if it is made at high pressure or temperature. DFT can also misrank two forms, as r²SCAN puts rutile above anatase, and hcp Co above bcc."], "structure": {"cell": {"a": 6.896, "c": 5.656}, "sites": [["Ag", "4a", 0, 0, 0.25], ["In", "8h", 0.1548, 0.6548, 0]], "relaxed_in": "r²SCAN", "starting_structure": "a measured one from the Crystallography Open Database", "slab": {"atoms": 30, "thickness_A": 17.2, "surface_cell": {"a": 5.66, "b": 6.9, "gamma": 90.0}}}, "values": {"surface_energy_J_per_m2": 0.65, "work_function_eV": 4.12, "tensile_surface_stress_averaged_over_directions_N_per_m": 0.1, "outer_atoms_move_out_from_slab_middle_A": {"In": -0.09}}, "ground_state": {"method": "r²SCAN", "program": "dft", "energy_above_hull_meV_per_atom": 19, "magnetic_order": "none"}, "notes_on_the_results": {"notes": ["The remaining notes are on the crystal's structure and ground state.", "The crystal lies 19 meV per atom above another structure of this formula, one built by analogy with a form of AuIn₂, in space group Fm-3m."]}, "run_times": {"this_property": ["The learned potential PET-OMat, screening and relaxations of candidate slabs, 3 runs (at most 112 atoms): from 35 s (1 face) to 3.9 min (13 faces) on 16 vCPUs, summing to 5.2 min.", "r²SCAN relaxation in a fixed cell, 4 runs (cell with vacuum): from 52 s (18 atoms, 49 k-points, 3 steps) to 9.2 min (36 atoms, 28 k-points, 11 steps) on 16 vCPUs (AMD EPYC), summing to 15 min.", "r²SCAN single point, 5 runs: from 39 s (12 atoms, 840 k-points) to 4.0 min (36 atoms, 60 k-points, cell with vacuum) on 16 vCPUs (AMD EPYC), summing to 7.2 min.", "r²SCAN single point, 3 runs (6 atoms): from 70 s (1,400 k-points) to 2.0 min (1,520 k-points) on 4 vCPUs (AMD EPYC), summing to 4.4 min.", "Together these used 7.5 vCPU-hours.", "These runs were for 4 cuts of its faces together."]}}